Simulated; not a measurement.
{"formula": "TiSn9O20", "space_group": "C2/m", "property": "large polarons", "method": {"name": "r²SCAN, by Fröhlich's model and Feynman's solution of it, from the band masses, the Born charges and the vibrations at Γ", "program": "dft", "known_error": "In our tests on six simple semiconductors and halides, the electrons' coupling lay within 20% of the value that follows from measurements in five (listed by Devreese, arXiv:cond-mat/0004497) and was half of it in CuCl (whose measured phonon we took from memory), and holes, edges of d or f bands and compounds of Pb, Bi or Po weren't tested."}, "notes": ["Spin–orbit coupling is left out. Where an edge is made of the levels of Sn, other than s levels, it can change that carrier's mass severalfold, and the other values change with the mass.", "Masses are in electron masses, at the polar phonons' energy from each band edge, and α is the Fröhlich coupling. The model leaves out short-range forces, which can trap a carrier whatever its α.", "The remaining notes are on the crystal's structure and ground state.", "The gap in r²SCAN is typically 20 to 30% too narrow, by our tests."], "values": {"electron_frohlich_coupling": 1.18, "electron_polaron_binding_meV": 87, "electron_polaron_mass_m_e": 0.33, "hole_frohlich_coupling": 2.84, "hole_polaron_binding_meV": 215, "hole_polaron_mass_m_e": 2.8, "mean_longitudinal_polar_phonon_meV": 73}, "structure": {"cell": {"a": 14.379, "b": 6.705, "c": 7.425, "beta": 92.48}, "sites": [["Ti", "2a", 0, 0, 0], ["Sn", "2c", 0, 0, 0.5], ["Sn", "4i", 0.1976, 0, 0.1988], ["Sn", "4i", 0.1994, 0, 0.7015], ["Sn", "4i", 0.3992, 0, 0.4013], ["Sn", "4i", 0.4012, 0, 0.9022], ["O", "4g", 0, 0.2987, 0], ["O", "4i", 0.0565, 0, 0.2469], ["O", "4i", 0.1329, 0, 0.9428], ["O", "4i", 0.2599, 0, 0.4554], ["O", "4i", 0.338, 0, 0.1451], ["O", "4i", 0.4618, 0, 0.6567], ["O", "8j", 0.1009, 0.1946, 0.5952], ["O", "8j", 0.1999, 0.3056, 0.1976]], "relaxed_in": "r²SCAN", "starting_structure": "a calculated one from the Materials Project"}, "ground_state": {"method": "r²SCAN", "program": "dft", "energy_above_hull_meV_per_atom": 11, "magnetic_order": "none"}, "notes_on_the_results": {"notes": ["ε∞ is 4.32 and ε₀ is 14.7, and 1/ε∞ − 1/ε₀, as a mean over directions, is 0.163. The longitudinal polar modes that screen most lie between 42 and 93 meV.", "Electrons: the conductivity mass is 0.27, and α uses ⟨√m⟩² = 0.27. Summed over the polar modes, α is 1.18, and with a mean phonon of 72 meV the length √(ħ/2mω) is 14.0 Å. The polaron is bound by 86.8 meV, and its mass is 0.33.", "Holes: the conductivity mass is 1.6, and α uses ⟨√m⟩² = 1.6. Summed over the polar modes, α is 2.84, and with a mean phonon of 73 meV the length √(ħ/2mω) is 5.8 Å. That is only a few atomic spacings, so the model's values are rough, and the carrier may well trap itself and hop. The polaron is bound by 215 meV, and its mass is 2.8."]}, "run_times": {"this_property": ["r²SCAN DFPT Γ-point phonons, permittivity and Born charges with their ground state (30 atoms, 48 k-points, further k-points of its own for the field's response): 3.4 min on 16 vCPUs (AMD EPYC).", "r²SCAN single point with band energies (30 atoms, 36 k-points, bands at 105 k-points): 20 s on 16 vCPUs (AMD EPYC).", "Together these used 59 vCPU-minutes."]}}